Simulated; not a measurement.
{"material": "amorphous Sc₀.₉Al₀.₁O₁.₅ on GaAs", "family": "amorphous insulators on silicon, germanium and other cubic channels", "design": {"channel": "GaAs", "host": "Sc", "guest": "Al", "share": 0.1, "nitrogen": 0}, "what": "one periodic stack of amorphous Sc₀.₉Al₀.₁O₁.₅ and GaAs(001), with two interfaces", "formula": "Al5Ga48Sc49As40O93", "method": "A stack is periodic, with two abrupt interfaces on GaAs(001), and has no native oxide, interlayer, hydrogen or fixed charge. Both of the channel's faces end in Ga. The insulator has just enough extra anions to take the electrons of the faces' cut bonds. The insulator was melted and quenched between the faces by the learned potential PET-MAD, with every mass set to 25 u, under restraints that keep the channel whole, its back bonds free of anions, the anions apart and the film unpolarised. Then r²SCAN relaxed it for up to about eight steps at one k-point, with the channel's inner planes held, and lined up the two sides by the potentials at their atoms. The insulator's edges are medians over 6 cells of the glass alone, which PET-MAD quenched and r²SCAN relaxed. They are from PBE0 with 1/ε∞ of exact exchange, in one snapshot of PET-MAD's zero-point and 300 K vibrations. The channel's edges are HSE06's at r²SCAN's lattice, with the valence edge raised as spin–orbit coupling raises r²SCAN's. The code is our DFT code, but for the channel's lattice and spin–orbit shift and the glass's ε∞, which are VASP's.", "check_against_measurements": {"summary": "This method failed its check, against internal photoemission from one group on 12 channels and photoemission from seven groups on silicon. Between channels, a change in the insulator's conduction edge over the channel's valence edge was 0.68 eV off (root mean square), where 0.5 was allowed and predicting no change gives 0.70. A change of insulator was 0.69 eV off for electrons, against 0.64, and 0.87 for holes, against 0.92. Without silica, both were about twice as far off as predicting no change. Against internal photoemission, the conduction edges of insulators other than silica lay 0.5 eV too low on silicon, on average, and 0.5 eV too high on germanium. Barriers for holes were 0.7 eV too high on average, and Al₂O₃'s and HfO₂'s on silicon 0.9 to 2.3 eV too high. Nine of the alloy channels weren't compared, SiGe among them. The channel's gap, which the barrier for electrons subtracts, is unchecked, as are the density, the permittivity and the bonds.", "properties": {}}, "caveats": ["The potential feels no long-range field, and it sets where the ions near the interface end up, and so the interface's dipole. Melting eight pairs again in r²SCAN moved their mean barriers by up to 0.7 eV, and the standard errors leave that out.", "A stack has a gap if r²SCAN gives it over 0.3 eV at its one k-point. The others are averaged in, and the mean is unsound if they are the majority.", "By our own rule, a cell is partly crystallised if its cations' strongest Bragg peak is over half a perfect crystal's. Glassy ones have 0.15 to 0.4 of it, and some lie between.", "The hybrid's gaps of these glasses can miss those of real films by about 2 eV either way. Silica's is 9.9 eV against a measured 8.9 (Afanas'ev and Stesmans, 2000)."], "this_stack": {"electron_barrier_ev": 2.33, "hole_barrier_ev": 2.4, "r2scan_gap_at_one_k_point_ev": 1.696}, "mean_of_all_stacks": {"electron_barrier_ev": 2.293, "hole_barrier_ev": 2.436, "percent_with_a_gap": 90.0}, "partly_crystallised": false, "strongest_bragg_peak_of_the_cations": 0.226, "mean_atom_of_the_channel_faces": {"bonds_to_insulator_anions": 1.875, "bonds_to_insulator_cations": 0.125, "bonds_along_the_face": 0.0, "share_with_under_four_bonds": 0.125}, "largest_force_left_ev_angstrom": 0.133, "quench_ps": 13.8, "structure_from_learned_potential": {"lattice_angstrom": [[11.336, 0.0, 0.0], [0.0, 11.336, 0.0], [0.0, 0.0, 31.834]], "sites_fractional": [["Ga", 0.0062, 0.0044, 0.4403], ["Ga", 0.2097, 0.1907, 0.4541], ["Ga", 0.9821, 0.4604, 0.4517], ["Ga", 0.2651, 0.7429, 0.4432], ["Ga", 0.4646, 0.9742, 0.4528], ["Ga", 0.7611, 0.2775, 0.4403], ["Ga", 0.5151, 0.5066, 0.4456], ["Ga", 0.7989, 0.7833, 0.4431], ["As", 0.1312, 0.3636, 0.4062], ["As", 0.3694, 0.1189, 0.4056], ["As", 0.1318, 0.8687, 0.4009], ["As", 0.3849, 0.6212, 0.398], ["As", 0.6283, 0.3868, 0.3969], ["As", 0.8748, 0.1303, 0.3998], ["As", 0.6282, 0.8811, 0.4074], ["As", 0.8913, 0.6224, 0.4036], ["Ga", 0.0026, 0.2515, 0.3564], ["Ga", 0.2518, 0.998, 0.3564], ["Ga", 0.0035, 0.7484, 0.3563], ["Ga", 0.2495, 0.4963, 0.3571], ["Ga", 0.4987, 0.2514, 0.3575], ["Ga", 0.7479, 0.0028, 0.3576], ["Ga", 0.508, 0.7552, 0.3571], ["Ga", 0.7585, 0.5102, 0.3559], ["As", 0.125, 0.125, 0.3116], ["As", 0.375, 0.375, 0.3116], ["As", 0.125, 0.625, 0.3116], ["As", 0.375, 0.875, 0.3116], ["As", 0.625, 0.125, 0.3116], ["As", 0.875, 0.375, 0.3116], ["As", 0.625, 0.625, 0.3116], ["As", 0.875, 0.875, 0.3116], ["Ga", 0.0, 0.0, 0.2671], ["Ga", 0.25, 0.25, 0.2671], ["Ga", 0.0, 0.5, 0.2671], ["Ga", 0.25, 0.75, 0.2671], ["Ga", 0.5, 0.0, 0.2671], ["Ga", 0.75, 0.25, 0.2671], ["Ga", 0.5, 0.5, 0.2671], ["Ga", 0.75, 0.75, 0.2671], ["As", 0.125, 0.375, 0.2226], ["As", 0.375, 0.125, 0.2226], ["As", 0.125, 0.875, 0.2226], ["As", 0.375, 0.625, 0.2226], ["As", 0.625, 0.375, 0.2226], ["As", 0.875, 0.125, 0.2226], ["As", 0.625, 0.875, 0.2226], ["As", 0.875, 0.625, 0.2226], ["Ga", 0.0, 0.25, 0.1781], ["Ga", 0.25, 0.0, 0.1781], ["Ga", 0.0, 0.75, 0.1781], ["Ga", 0.25, 0.5, 0.1781], ["Ga", 0.5, 0.25, 0.1781], ["Ga", 0.75, 0.0, 0.1781], ["Ga", 0.5, 0.75, 0.1781], ["Ga", 0.75, 0.5, 0.1781], ["As", 0.125, 0.125, 0.1335], ["As", 0.375, 0.375, 0.1335], ["As", 0.125, 0.625, 0.1335], ["As", 0.375, 0.875, 0.1335], ["As", 0.625, 0.125, 0.1335], ["As", 0.875, 0.375, 0.1335], ["As", 0.625, 0.625, 0.1335], ["As", 0.875, 0.875, 0.1335], ["Ga", 0.9975, 0.0068, 0.0886], ["Ga", 0.2498, 0.249, 0.0867], ["Ga", 0.0007, 0.5031, 0.0884], ["Ga", 0.2489, 0.7477, 0.0879], ["Ga", 0.4962, 0.0097, 0.0888], ["Ga", 0.7533, 0.2451, 0.0879], ["Ga", 0.498, 0.5041, 0.0891], ["Ga", 0.7471, 0.7494, 0.0888], ["As", 0.1199, 0.3771, 0.0409], ["As", 0.3869, 0.1438, 0.0382], ["As", 0.1181, 0.878, 0.0455], ["As", 0.3838, 0.6334, 0.0408], ["As", 0.6231, 0.3741, 0.0464], ["As", 0.8888, 0.1385, 0.0392], ["As", 0.6262, 0.8867, 0.048], ["As", 0.8735, 0.625, 0.0429], ["Ga", 0.9853, 0.2869, 0.9861], ["Ga", 0.2838, 0.9733, 0.0126], ["Ga", 0.9755, 0.7744, 0.0], ["Ga", 0.286, 0.4698, 0.0058], ["Ga", 0.5059, 0.3028, 0.9874], ["Ga", 0.7615, 0.0017, 0.0035], ["Ga", 0.4923, 0.7923, 0.9987], ["Ga", 0.7651, 0.475, 0.0026], ["Sc", 0.728, 0.1579, 0.5318], ["O", 0.5518, 0.0662, 0.8723], ["O", 0.5294, 0.8296, 0.5526], ["Sc", 0.412, 0.1477, 0.7283], ["O", 0.0697, 0.4567, 0.5016], ["Sc", 0.943, 0.265, 0.7523], ["O", 0.0921, 0.2517, 0.5725], ["O", 0.3257, 0.4617, 0.7152], ["O", 0.8905, 0.4388, 0.7196], ["O", 0.4686, 0.6956, 0.7715], ["Sc", 0.8419, 0.5675, 0.8454], ["O", 0.702, 0.9284, 0.7833], ["Sc", 0.8353, 0.0341, 0.6725], ["Sc", 0.4283, 0.9794, 0.5615], ["Sc", 0.49, 0.4057, 0.681], ["O", 0.7539, 0.7019, 0.8937], ["Sc", 0.2762, 0.0923, 0.6424], ["O", 0.9513, 0.1582, 0.7012], ["Sc", 0.4355, 0.3719, 0.8939], ["O", 0.379, 0.3943, 0.9675], ["Sc", 0.0684, 0.7742, 0.8027], ["O", 0.1729, 0.8712, 0.7554], ["O", 0.3793, 0.5087, 0.808], ["O", 0.8775, 0.2307, 0.5396], ["O", 0.3621, 0.6593, 0.562], ["O", 0.2589, 0.4338, 0.5534], ["O", 0.2932, 0.116, 0.8397], ["O", 0.7507, 0.6614, 0.7997], ["O", 0.0944, 0.0976, 0.4749], ["O", 0.0572, 0.1324, 0.7772], ["O", 0.6827, 0.4934, 0.9536], ["O", 0.5533, 0.2528, 0.743], ["O", 0.9309, 0.9155, 0.71], ["O", 0.198, 0.6974, 0.6186], ["Sc", 0.2283, 0.5449, 0.8448], ["Al", 0.447, 0.122, 0.8383], ["O", 0.2943, 0.946, 0.5973], ["O", 0.9519, 0.7039, 0.8508], ["O", 0.9716, 0.7013, 0.7515], ["O", 0.4919, 0.0586, 0.786], ["O", 0.8969, 0.349, 0.6223], ["O", 0.0949, 0.5833, 0.6953], ["O", 0.5802, 0.245, 0.5545], ["O", 0.2619, 0.3781, 0.8771], ["O", 0.4813, 0.279, 0.8423], ["O", 0.5819, 0.7816, 0.8393], ["Sc", 0.0205, 0.5225, 0.7565], ["O", 0.0821, 0.2935, 0.9425], ["O", 0.8521, 0.8711, 0.9813], ["O", 0.7839, 0.9895, 0.5428], ["Sc", 0.7687, 0.7341, 0.653], ["Al", 0.7316, 0.3461, 0.9253], ["O", 0.3996, 0.0084, 0.6806], ["Sc", 0.2567, 0.4461, 0.4917], ["O", 0.8026, 0.2132, 0.789], ["Sc", 0.6174, 0.6158, 0.9182], ["O", 0.5005, 0.5335, 0.8816], ["Sc", 0.1357, 0.8762, 0.6088], ["Sc", 0.9757, 0.4708, 0.6609], ["O", 0.5745, 0.2954, 0.9348], ["Sc", 0.4866, 0.6484, 0.605], ["O", 0.8344, 0.5043, 0.5563], ["Sc", 0.9105, 0.8401, 0.5278], ["Sc", 0.7727, 0.8249, 0.8398], ["O", 0.5883, 0.7542, 0.9544], ["O", 0.6091, 0.3411, 0.6388], ["O", 0.6172, 0.5573, 0.5826], ["Sc", 0.7351, 0.8492, 0.9339], ["Sc", 0.5128, 0.2146, 0.6124], ["Sc", 0.7379, 0.5278, 0.7526], ["Sc", 0.1835, 0.6099, 0.5619], ["Sc", 0.1804, 0.2148, 0.8125], ["O", 0.1655, 0.8881, 0.6738], ["O", 0.4291, 0.3972, 0.4756], ["O", 0.3999, 0.2445, 0.6704], ["O", 0.7282, 0.7131, 0.7143], ["Al", 0.2403, 0.2774, 0.559], ["O", 0.3445, 0.1904, 0.5876], ["Sc", 0.0637, 0.6788, 0.898], ["Sc", 0.4786, 0.3602, 0.7878], ["O", 0.8814, 0.1072, 0.6191], ["O", 0.1626, 0.5989, 0.7876], ["O", 0.2176, 0.1277, 0.7066], ["Sc", 0.9825, 0.099, 0.5673], ["Sc", 0.5694, 0.9461, 0.6709], ["O", 0.4163, 0.5282, 0.6421], ["O", 0.3345, 0.6988, 0.7012], ["Sc", 0.973, 0.3834, 0.5533], ["O", 0.0538, 0.5135, 0.5975], ["O", 0.7664, 0.9486, 0.8835], ["Sc", 0.319, 0.5958, 0.7567], ["O", 0.8211, 0.565, 0.6414], ["Sc", 0.0474, 0.7641, 0.6951], ["O", 0.7868, 0.7296, 0.4967], ["Sc", 0.0132, 0.2183, 0.6432], ["Sc", 0.2529, 0.5792, 0.6617], ["Sc", 0.709, 0.6105, 0.5316], ["O", 0.8478, 0.3873, 0.4681], ["O", 0.8952, 0.4542, 0.8014], ["O", 0.7354, 0.9102, 0.6423], ["O", 0.3748, 0.8443, 0.4721], ["Sc", 0.5392, 0.693, 0.7089], ["O", 0.5887, 0.5201, 0.7141], ["Sc", 0.6821, 0.8974, 0.5808], ["Sc", 0.5361, 0.8754, 0.7895], ["O", 0.6807, 0.021, 0.9535], ["Al", 0.6826, 0.0781, 0.8997], ["O", 0.8381, 0.3489, 0.9716], ["O", 0.5509, 0.0319, 0.6056], ["O", 0.9239, 0.8762, 0.8031], ["O", 0.6782, 0.0616, 0.7036], ["Al", 0.1103, 0.3567, 0.8942], ["O", 0.2655, 0.6318, 0.4885], ["O", 0.0353, 0.7113, 0.5471], ["O", 0.7686, 0.2098, 0.8954], ["O", 0.5689, 0.7573, 0.6484], ["O", 0.0988, 0.3584, 0.7602], ["O", 0.0493, 0.7148, 0.9563], ["O", 0.1135, 0.3501, 0.6668], ["Sc", 0.2181, 0.3156, 0.7163], ["O", 0.0786, 0.5088, 0.8844], ["O", 0.0295, 0.9359, 0.5601], ["O", 0.6222, 0.468, 0.7958], ["O", 0.9128, 0.8931, 0.4663], ["O", 0.9537, 0.7566, 0.6424], ["Sc", 0.8593, 0.2913, 0.8454], ["O", 0.1936, 0.712, 0.8584], ["O", 0.5084, 0.8672, 0.7242], ["O", 0.7846, 0.7503, 0.5771], ["Sc", 0.4355, 0.7127, 0.5111], ["O", 0.324, 0.2591, 0.7674], ["O", 0.0381, 0.2777, 0.853], ["Sc", 0.9327, 0.6409, 0.5906], ["Sc", 0.5436, 0.6127, 0.8211], ["O", 0.3677, 0.8777, 0.9808], ["Sc", 0.7377, 0.437, 0.6099], ["O", 0.6546, 0.2046, 0.4769], ["O", 0.4669, 0.0566, 0.504], ["Sc", 0.8332, 0.8236, 0.7534], ["Sc", 0.6669, 0.1155, 0.7642], ["O", 0.5653, 0.6054, 0.4892], ["O", 0.2774, 0.2503, 0.5041], ["Sc", 0.0801, 0.0267, 0.7299], ["Sc", 0.4868, 0.2393, 0.5006], ["O", 0.109, 0.0742, 0.6248], ["Sc", 0.3075, 0.8715, 0.711], ["O", 0.7886, 0.4284, 0.8808]]}, "structure_after_r2scan": {"lattice_angstrom": [[11.336, 0.0, 0.0], [0.0, 11.336, 0.0], [0.0, 0.0, 31.834]], "sites_fractional": [["Ga", 0.0008, 0.9993, 0.4409], ["Ga", 0.2084, 0.191, 0.4502], ["Ga", 0.9839, 0.4708, 0.4498], ["Ga", 0.2631, 0.7435, 0.4384], ["Ga", 0.4592, 0.9739, 0.4531], ["Ga", 0.763, 0.2769, 0.4449], ["Ga", 0.5079, 0.5132, 0.4446], ["Ga", 0.7946, 0.781, 0.4455], ["As", 0.1287, 0.3649, 0.405], ["As", 0.3702, 0.1182, 0.4039], ["As", 0.1259, 0.8681, 0.3996], ["As", 0.3846, 0.6221, 0.3944], ["As", 0.6323, 0.3886, 0.3998], ["As", 0.8704, 0.1297, 0.4013], ["As", 0.6264, 0.8798, 0.4086], ["As", 0.886, 0.6238, 0.4034], ["Ga", 0.9993, 0.2491, 0.357], ["Ga", 0.2499, 0.9972, 0.3561], ["Ga", 0.0013, 0.7465, 0.3556], ["Ga", 0.2479, 0.4948, 0.3565], ["Ga", 0.5014, 0.2526, 0.3587], ["Ga", 0.7459, 0.0016, 0.3583], ["Ga", 0.5101, 0.7571, 0.3566], ["Ga", 0.7566, 0.5083, 0.3558], ["As", 0.125, 0.125, 0.3116], ["As", 0.375, 0.375, 0.3116], ["As", 0.125, 0.625, 0.3116], ["As", 0.375, 0.875, 0.3116], ["As", 0.625, 0.125, 0.3116], ["As", 0.875, 0.375, 0.3116], ["As", 0.625, 0.625, 0.3116], ["As", 0.875, 0.875, 0.3116], ["Ga", 0.0, 0.0, 0.2671], ["Ga", 0.25, 0.25, 0.2671], ["Ga", 0.0, 0.5, 0.2671], ["Ga", 0.25, 0.75, 0.2671], ["Ga", 0.5, 0.0, 0.2671], ["Ga", 0.75, 0.25, 0.2671], ["Ga", 0.5, 0.5, 0.2671], ["Ga", 0.75, 0.75, 0.2671], ["As", 0.125, 0.375, 0.2226], ["As", 0.375, 0.125, 0.2226], ["As", 0.125, 0.875, 0.2226], ["As", 0.375, 0.625, 0.2226], ["As", 0.625, 0.375, 0.2226], ["As", 0.875, 0.125, 0.2226], ["As", 0.625, 0.875, 0.2226], ["As", 0.875, 0.625, 0.2226], ["Ga", 0.0, 0.25, 0.1781], ["Ga", 0.25, 0.0, 0.1781], ["Ga", 0.0, 0.75, 0.1781], ["Ga", 0.25, 0.5, 0.1781], ["Ga", 0.5, 0.25, 0.1781], ["Ga", 0.75, 0.0, 0.1781], ["Ga", 0.5, 0.75, 0.1781], ["Ga", 0.75, 0.5, 0.1781], ["As", 0.125, 0.125, 0.1335], ["As", 0.375, 0.375, 0.1335], ["As", 0.125, 0.625, 0.1335], ["As", 0.375, 0.875, 0.1335], ["As", 0.625, 0.125, 0.1335], ["As", 0.875, 0.375, 0.1335], ["As", 0.625, 0.625, 0.1335], ["As", 0.875, 0.875, 0.1335], ["Ga", 0.9986, 0.0052, 0.0888], ["Ga", 0.2472, 0.2506, 0.0867], ["Ga", 0.9992, 0.503, 0.0885], ["Ga", 0.2487, 0.7475, 0.0878], ["Ga", 0.4965, 0.0078, 0.0888], ["Ga", 0.75, 0.2463, 0.0885], ["Ga", 0.4963, 0.5044, 0.0893], ["Ga", 0.7468, 0.7482, 0.0893], ["As", 0.1109, 0.3729, 0.0412], ["As", 0.3826, 0.1401, 0.0387], ["As", 0.1165, 0.8755, 0.045], ["As", 0.3805, 0.6303, 0.0403], ["As", 0.6153, 0.3705, 0.0473], ["As", 0.8805, 0.1323, 0.0407], ["As", 0.6218, 0.8788, 0.048], ["As", 0.8682, 0.6218, 0.0434], ["Ga", 0.968, 0.275, 0.9886], ["Ga", 0.2825, 0.9691, 0.0114], ["Ga", 0.9724, 0.7689, 0.0009], ["Ga", 0.2742, 0.4692, 0.0066], ["Ga", 0.4894, 0.2959, 0.9901], ["Ga", 0.7572, 0.9922, 0.0043], ["Ga", 0.4907, 0.7846, 0.9972], ["Ga", 0.7558, 0.4724, 0.0039], ["Sc", 0.6976, 0.1454, 0.5344], ["O", 0.5289, 0.059, 0.8763], ["O", 0.4966, 0.8299, 0.5531], ["Sc", 0.3832, 0.1357, 0.7289], ["O", 0.0659, 0.4794, 0.5007], ["Sc", 0.9166, 0.2576, 0.7612], ["O", 0.0672, 0.2498, 0.5525], ["O", 0.2922, 0.4468, 0.7167], ["O", 0.8536, 0.4443, 0.7239], ["O", 0.4291, 0.6842, 0.7736], ["Sc", 0.8423, 0.5659, 0.8493], ["O", 0.6663, 0.9117, 0.7835], ["Sc", 0.7976, 0.0201, 0.6761], ["Sc", 0.3966, 0.9821, 0.5612], ["Sc", 0.4586, 0.3929, 0.6828], ["O", 0.749, 0.6956, 0.8915], ["Sc", 0.24, 0.0848, 0.6413], ["O", 0.9085, 0.148, 0.7099], ["Sc", 0.4115, 0.3579, 0.8974], ["O", 0.3611, 0.385, 0.9689], ["Sc", 0.0328, 0.773, 0.7994], ["O", 0.1378, 0.8668, 0.7518], ["O", 0.3437, 0.4869, 0.8078], ["O", 0.8397, 0.2266, 0.5465], ["O", 0.3298, 0.6517, 0.5597], ["O", 0.246, 0.423, 0.5522], ["O", 0.2702, 0.0928, 0.8425], ["O", 0.7522, 0.6563, 0.8004], ["O", 0.1003, 0.0913, 0.4707], ["O", 0.0355, 0.1272, 0.7807], ["O", 0.6659, 0.4892, 0.9564], ["O", 0.5233, 0.2402, 0.7443], ["O", 0.8985, 0.9043, 0.7111], ["O", 0.1729, 0.6696, 0.6196], ["Sc", 0.1909, 0.5088, 0.8438], ["Al", 0.4233, 0.1075, 0.8415], ["O", 0.2577, 0.9395, 0.5945], ["O", 0.9726, 0.6899, 0.8518], ["O", 0.9441, 0.697, 0.7512], ["O", 0.4652, 0.0451, 0.7888], ["O", 0.8531, 0.3397, 0.6325], ["O", 0.0608, 0.5781, 0.6974], ["O", 0.555, 0.2418, 0.5556], ["O", 0.2316, 0.3482, 0.8766], ["O", 0.4535, 0.2656, 0.844], ["O", 0.5528, 0.7621, 0.8393], ["Sc", 0.9916, 0.5174, 0.7588], ["O", 0.0629, 0.2682, 0.9448], ["O", 0.8511, 0.8663, 0.9808], ["O", 0.7505, 0.9758, 0.5437], ["Sc", 0.7294, 0.7184, 0.6528], ["Al", 0.7111, 0.3425, 0.9283], ["O", 0.3637, 0.9972, 0.6807], ["Sc", 0.2535, 0.4478, 0.4907], ["O", 0.7711, 0.2025, 0.7937], ["Sc", 0.6115, 0.6031, 0.9157], ["O", 0.4834, 0.5141, 0.8852], ["Sc", 0.1115, 0.84, 0.6024], ["Sc", 0.9304, 0.4704, 0.6654], ["O", 0.5555, 0.2894, 0.9372], ["Sc", 0.4475, 0.632, 0.6052], ["O", 0.8015, 0.4945, 0.554], ["Sc", 0.8851, 0.8449, 0.5314], ["Sc", 0.7324, 0.8183, 0.8392], ["O", 0.5868, 0.7425, 0.9531], ["O", 0.5744, 0.3343, 0.6389], ["O", 0.5836, 0.5506, 0.5819], ["Sc", 0.7312, 0.8408, 0.9341], ["Sc", 0.4797, 0.2078, 0.6124], ["Sc", 0.7031, 0.5272, 0.7553], ["Sc", 0.152, 0.5863, 0.5623], ["Sc", 0.1615, 0.2011, 0.8182], ["O", 0.1315, 0.8782, 0.6669], ["O", 0.424, 0.4011, 0.4738], ["O", 0.3685, 0.231, 0.6709], ["O", 0.6907, 0.6981, 0.7155], ["Al", 0.2191, 0.2674, 0.5534], ["O", 0.3167, 0.1767, 0.5846], ["Sc", 0.0733, 0.6556, 0.9026], ["Sc", 0.4516, 0.3469, 0.7895], ["O", 0.8551, 0.0955, 0.6254], ["O", 0.1332, 0.6009, 0.7894], ["O", 0.1778, 0.1175, 0.7061], ["Sc", 0.9645, 0.1077, 0.5733], ["Sc", 0.5332, 0.9335, 0.672], ["O", 0.3833, 0.5127, 0.6438], ["O", 0.2989, 0.6852, 0.702], ["Sc", 0.9441, 0.3769, 0.5394], ["O", 0.0165, 0.4951, 0.5918], ["O", 0.7404, 0.9417, 0.8833], ["Sc", 0.2848, 0.5841, 0.7578], ["O", 0.7809, 0.5532, 0.6389], ["Sc", 0.0143, 0.7589, 0.6939], ["O", 0.7837, 0.7183, 0.4978], ["Sc", 0.9648, 0.2182, 0.6543], ["Sc", 0.2175, 0.5566, 0.6646], ["Sc", 0.682, 0.6129, 0.5333], ["O", 0.8717, 0.3703, 0.4729], ["O", 0.876, 0.4378, 0.806], ["O", 0.7003, 0.897, 0.6446], ["O", 0.3648, 0.8461, 0.4692], ["Sc", 0.4986, 0.6788, 0.7091], ["O", 0.5508, 0.509, 0.7173], ["Sc", 0.6472, 0.889, 0.5824], ["Sc", 0.4996, 0.8592, 0.7896], ["O", 0.6723, 0.011, 0.9554], ["Al", 0.6617, 0.0709, 0.9025], ["O", 0.8243, 0.3447, 0.973], ["O", 0.5193, 0.026, 0.6066], ["O", 0.8879, 0.8664, 0.8041], ["O", 0.6381, 0.0464, 0.7064], ["Al", 0.0817, 0.3347, 0.8968], ["O", 0.2615, 0.6289, 0.4814], ["O", 0.0187, 0.718, 0.5556], ["O", 0.7453, 0.2051, 0.8987], ["O", 0.5311, 0.7435, 0.6491], ["O", 0.0731, 0.3565, 0.7649], ["O", 0.0497, 0.6998, 0.9597], ["O", 0.072, 0.3525, 0.6734], ["Sc", 0.1836, 0.3027, 0.7196], ["O", 0.043, 0.4851, 0.8874], ["O", 0.0019, 0.9413, 0.5642], ["O", 0.5858, 0.4691, 0.7988], ["O", 0.9039, 0.8937, 0.4689], ["O", 0.9164, 0.7328, 0.6439], ["Sc", 0.8298, 0.2881, 0.849], ["O", 0.2254, 0.6458, 0.8745], ["O", 0.4701, 0.8533, 0.7248], ["O", 0.7517, 0.7422, 0.578], ["Sc", 0.4115, 0.7134, 0.511], ["O", 0.295, 0.242, 0.7691], ["O", 0.0082, 0.2596, 0.8551], ["Sc", 0.8999, 0.626, 0.5899], ["Sc", 0.489, 0.5959, 0.826], ["O", 0.3688, 0.8749, 0.9801], ["Sc", 0.7053, 0.4205, 0.6071], ["O", 0.6465, 0.2101, 0.4787], ["O", 0.4594, 0.0562, 0.5042], ["Sc", 0.7991, 0.8056, 0.7543], ["Sc", 0.6366, 0.1014, 0.767], ["O", 0.5478, 0.6142, 0.4887], ["O", 0.2757, 0.2499, 0.5001], ["Sc", 0.044, 0.0224, 0.7329], ["Sc", 0.473, 0.2418, 0.4993], ["O", 0.0834, 0.1242, 0.6223], ["Sc", 0.2698, 0.8604, 0.7073], ["O", 0.7627, 0.429, 0.8835]]}, "definitions": "The barrier for holes is the channel's valence edge less the insulator's, and that for electrons is the insulator's conduction edge less the channel's. By our own rule, the glass's valence edge passes over one filled level for every 20 anions, which in oxides usually puts it 0.2 to 0.7 eV under the highest, and with nitrogen can put it further. Its conduction edge passes over up to as many empty levels that are spread over fewer than ten atoms.", "run_times": ["r²SCAN and HSE06 on the channel's crystal in our DFT code (8 atoms): 46 s on 16 vCPUs (Intel Xeon).", "melt, quench and vibrations of the glass with PET-MAD, 6 runs (105 atoms): 1,690 to 1,758 s each on 4 vCPUs (AMD EPYC).", "r²SCAN relaxation of the glass in our DFT code, 6 runs (105 atoms): 90 to 302 s each on 16 vCPUs (AMD EPYC, Intel Xeon).", "levels of the glass in our DFT code, once with HSE06 and twice with dielectric-dependent PBE0, 6 runs (105 atoms): 228 to 776 s each on 16 vCPUs (AMD EPYC, Intel Xeon).", "melt and quench of the insulator on the channel with PET-MAD, 10 runs (235 atoms): 627 to 3,655 s each on 16 vCPUs (AMD EPYC, Intel Xeon).", "r²SCAN relaxation of the stack in our DFT code, 10 runs (235 atoms): 264 to 605 s each on 16 vCPUs (Intel Xeon)."]}